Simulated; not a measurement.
{"material": "amorphous La₀.₆Si₀.₄O₁.₀₃N₀.₄₄ on GaN", "family": "amorphous insulators on GaN and silicon carbide", "design": {"channel": "GaN", "host": "La", "guest": "Si", "share": 0.4, "nitrogen": 0.3}, "what": "one periodic stack of amorphous La₀.₆Si₀.₄O₁.₀₃N₀.₄₄ and GaN(0001), with two interfaces", "formula": "Ga120La27H18N143O51Si18", "method": "Quenched from the melt with the learned potential PET-MAD, and partly relaxed in r²SCAN with the channel's inner planes held. The barriers use this stack's line-up, HSE06 edges for the channel, and dielectric-dependent PBE0 edges for the vibrating glass. The channel is two mirrored halves, whose backs are capped with hydrogen and face each other across a gap.", "check_against_measurements": {"summary": "Barriers for holes were compared with 18 photoemission values from three groups, mostly of simple oxides on GaN. A change of insulator within one group's values was 0.63 eV off, against 1.03 eV for predicting no change, but among the metal oxides alone it was hardly better than predicting no change. Barriers for electrons failed the same check (1.6 eV off, no better than no change), and oxynitrides, the interface's own dipole and the other properties are unchecked.", "properties": {"barrier for holes": {"bar": "missed, with an error in a change of 0.63 eV, where 0.5 was allowed and predicting no change gives 1.03", "least_change_taken_as_resolved": "0.65 eV"}}, "failed": {"barrier for electrons": "an error in a change of 1.63 eV, against a bar of 0.50 and 1.60 for predicting no change"}}, "known_limit": "Against 12 measured cases on GaN and SiC, ten of this method's conduction edges were within about 0.8 eV, as often high as low. MgO's was about 3 eV too low, and that of an oxide of Al and Ti 1.5 eV too high. So a change in the barrier for electrons between insulators was no better than predicting none.", "caveats": ["By our own rule, a cell is partly crystallised if its cations' strongest Bragg peak is over half a perfect crystal's. Glassy ones have 0.15 to 0.4 of it, and some lie between.", "The hybrid's gaps of these glasses can miss those of real films by about 2 eV either way. Silica's is 9.9 eV against a measured 8.9 (Afanas'ev and Stesmans, 2000), and MgO's barriers on GaN are 2.3 eV for holes and 0.1 for electrons, against a measured 1.2 and 2.8 (Supardan and colleagues, 2019)."], "against_photoemission": "This very pair wasn't compared. In the check's La₂O₃ on GaN, the barrier for holes is 0.97 eV below one group's measured value. Nitrogen moves the valence edge, and this design may miss by another amount.", "quench_ps": 13.8, "partly_crystallised": false, "strongest_bragg_peak_of_the_cations": 0.259, "barriers_ev": {"electrons": 1.096, "holes": 0.165}, "r2scan_gap_at_one_k_point_ev": 1.628, "largest_force_left_ev_angstrom": 0.34, "structure_from_learned_potential": {"lattice_angstrom": [[9.567, 5.524, 0.0], [-9.567, 5.524, 0.0], [0.0, 0.0, 47.664]], "sites_fractional": [["Ga", 0.0023, 0.5046, 0.5863], ["Ga", 0.169, 0.8371, 0.5904], ["Ga", 0.0016, 0.9946, 0.5912], ["Ga", 0.1657, 0.3319, 0.5815], ["Ga", 0.3397, 0.673, 0.5914], ["Ga", 0.3399, 0.1675, 0.592], ["Ga", 0.5, 0.5011, 0.589], ["Ga", 0.6685, 0.8349, 0.5876], ["Ga", 0.4992, 0.9991, 0.5858], ["Ga", 0.6731, 0.3369, 0.5899], ["Ga", 0.8301, 0.667, 0.5868], ["Ga", 0.834, 0.1705, 0.5909], ["N", 0.1733, 0.6714, 0.5766], ["N", 0.3327, 0.0012, 0.5748], ["N", 0.169, 0.1652, 0.5767], ["N", 0.3324, 0.5024, 0.576], ["N", 0.5005, 0.8318, 0.5741], ["N", 0.5037, 0.3351, 0.5771], ["N", 0.6612, 0.6662, 0.5742], ["N", 0.8393, 0.0046, 0.5769], ["N", 0.6682, 0.1687, 0.5754], ["N", 0.8338, 0.5004, 0.5741], ["N", 0.0026, 0.8342, 0.5744], ["N", 0.0002, 0.3346, 0.5743], ["Ga", 0.1687, 0.6688, 0.5348], ["Ga", 0.3324, 0.9998, 0.5343], ["Ga", 0.1669, 0.1637, 0.5343], ["Ga", 0.3352, 0.5027, 0.5338], ["Ga", 0.4999, 0.8327, 0.5337], ["Ga", 0.5005, 0.3329, 0.5351], ["Ga", 0.6661, 0.6668, 0.5337], ["Ga", 0.8349, 0.0011, 0.5351], ["Ga", 0.6672, 0.1675, 0.5344], ["Ga", 0.8325, 0.4998, 0.5337], ["Ga", 0.0009, 0.8337, 0.5342], ["Ga", 0.9981, 0.3329, 0.5331], ["N", 0.0, 0.5, 0.5207], ["N", 0.1667, 0.8333, 0.5207], ["N", 0.0, 0.0, 0.5207], ["N", 0.1667, 0.3333, 0.5207], ["N", 0.3333, 0.6667, 0.5207], ["N", 0.3333, 0.1667, 0.5207], ["N", 0.5, 0.5, 0.5207], ["N", 0.6667, 0.8333, 0.5207], ["N", 0.5, 0.0, 0.5207], ["N", 0.6667, 0.3333, 0.5207], ["N", 0.8333, 0.6667, 0.5207], ["N", 0.8333, 0.1667, 0.5207], ["Ga", 0.0, 0.5, 0.4797], ["Ga", 0.1667, 0.8333, 0.4797], ["Ga", 0.0, 0.0, 0.4797], ["Ga", 0.1667, 0.3333, 0.4797], ["Ga", 0.3333, 0.6667, 0.4797], ["Ga", 0.3333, 0.1667, 0.4797], ["Ga", 0.5, 0.5, 0.4797], ["Ga", 0.6667, 0.8333, 0.4797], ["Ga", 0.5, 0.0, 0.4797], ["Ga", 0.6667, 0.3333, 0.4797], ["Ga", 0.8333, 0.6667, 0.4797], ["Ga", 0.8333, 0.1667, 0.4797], ["N", 0.1667, 0.6667, 0.4662], ["N", 0.3333, 1.0, 0.4662], ["N", 0.1667, 0.1667, 0.4662], ["N", 0.3333, 0.5, 0.4662], ["N", 0.5, 0.8333, 0.4662], ["N", 0.5, 0.3333, 0.4662], ["N", 0.6667, 0.6667, 0.4662], ["N", 0.8333, 1.0, 0.4662], ["N", 0.6667, 0.1667, 0.4662], ["N", 0.8333, 0.5, 0.4662], ["N", 0.0, 0.8333, 0.4662], ["N", 1.0, 0.3333, 0.4662], ["Ga", 0.1667, 0.6667, 0.4252], ["Ga", 0.3333, 1.0, 0.4252], ["Ga", 0.1667, 0.1667, 0.4252], ["Ga", 0.3333, 0.5, 0.4252], ["Ga", 0.5, 0.8333, 0.4252], ["Ga", 0.5, 0.3333, 0.4252], ["Ga", 0.6667, 0.6667, 0.4252], ["Ga", 0.8333, 1.0, 0.4252], ["Ga", 0.6667, 0.1667, 0.4252], ["Ga", 0.8333, 0.5, 0.4252], ["Ga", 0.0, 0.8333, 0.4252], ["Ga", 1.0, 0.3333, 0.4252], ["N", 0.0, 0.5, 0.4118], ["N", 0.1667, 0.8333, 0.4118], ["N", 0.0, 0.0, 0.4118], ["N", 0.1667, 0.3333, 0.4118], ["N", 0.3333, 0.6667, 0.4118], ["N", 0.3333, 0.1667, 0.4118], ["N", 0.5, 0.5, 0.4118], ["N", 0.6667, 0.8333, 0.4118], ["N", 0.5, 0.0, 0.4118], ["N", 0.6667, 0.3333, 0.4118], ["N", 0.8333, 0.6667, 0.4118], ["N", 0.8333, 0.1667, 0.4118], ["Ga", 0.0, 0.5, 0.3707], ["Ga", 0.1667, 0.8333, 0.3707], ["Ga", 0.0, 0.0, 0.3707], ["Ga", 0.1667, 0.3333, 0.3707], ["Ga", 0.3333, 0.6667, 0.3707], ["Ga", 0.3333, 0.1667, 0.3707], ["Ga", 0.5, 0.5, 0.3707], ["Ga", 0.6667, 0.8333, 0.3707], ["Ga", 0.5, 0.0, 0.3707], ["Ga", 0.6667, 0.3333, 0.3707], ["Ga", 0.8333, 0.6667, 0.3707], ["Ga", 0.8333, 0.1667, 0.3707], ["N", 0.1667, 0.6667, 0.3573], ["N", 0.3333, 1.0, 0.3573], ["N", 0.1667, 0.1667, 0.3573], ["N", 0.3333, 0.5, 0.3573], ["N", 0.5, 0.8333, 0.3573], ["N", 0.5, 0.3333, 0.3573], ["N", 0.6667, 0.6667, 0.3573], ["N", 0.8333, 1.0, 0.3573], ["N", 0.6667, 0.1667, 0.3573], ["N", 0.8333, 0.5, 0.3573], ["N", 0.0, 0.8333, 0.3573], ["N", 1.0, 0.3333, 0.3573], ["H", 0.3333, 1.0, 0.3359], ["H", 0.1667, 0.1667, 0.3359], ["H", 0.3333, 0.5, 0.3359], ["H", 0.5, 0.8333, 0.3359], ["H", 0.6667, 0.6667, 0.3359], ["H", 0.6667, 0.1667, 0.3359], ["H", 0.8333, 0.5, 0.3359], ["H", 0.0, 0.8333, 0.3359], ["H", 1.0, 0.3333, 0.3359], ["Ga", 0.9916, 0.496, 0.0021], ["Ga", 0.1662, 0.8289, 0.0007], ["Ga", 0.9929, 0.988, 0.9981], ["Ga", 0.1618, 0.3329, 0.0035], ["Ga", 0.3256, 0.6639, 0.9974], ["Ga", 0.3243, 0.1657, 0.9976], ["Ga", 0.4887, 0.4935, 0.0006], ["Ga", 0.6617, 0.8304, 0.0067], ["Ga", 0.5015, 0.0031, 0.9974], ["Ga", 0.6573, 0.3302, 0.9973], ["Ga", 0.8292, 0.6608, 0.0003], ["Ga", 0.8367, 0.1661, 0.9995], ["N", 0.1629, 0.6615, 0.0139], ["N", 0.3341, 0.0014, 0.012], ["N", 0.1564, 0.1599, 0.0128], ["N", 0.3296, 0.5018, 0.0146], ["N", 0.4942, 0.8323, 0.0119], ["N", 0.4923, 0.3291, 0.0127], ["N", 0.6603, 0.6614, 0.0124], ["N", 0.8308, 0.9958, 0.0135], ["N", 0.6673, 0.1669, 0.0117], ["N", 0.8232, 0.4937, 0.0144], ["N", 0.9963, 0.8276, 0.0142], ["N", 0.995, 0.3316, 0.0147], ["Ga", 0.1664, 0.666, 0.0546], ["Ga", 0.3338, 0.0008, 0.0536], ["Ga", 0.1658, 0.165, 0.0541], ["Ga", 0.3332, 0.5011, 0.055], ["Ga", 0.4968, 0.8334, 0.0545], ["Ga", 0.4993, 0.332, 0.0539], ["Ga", 0.6663, 0.6643, 0.0551], ["Ga", 0.8355, 0.0015, 0.055], ["Ga", 0.6669, 0.1674, 0.0534], ["Ga", 0.8316, 0.4987, 0.0547], ["Ga", 0.9999, 0.8329, 0.0546], ["Ga", 0.9991, 0.3333, 0.0553], ["N", 0.0, 0.5, 0.0679], ["N", 0.1667, 0.8333, 0.0679], ["N", 0.0, 0.0, 0.0679], ["N", 0.1667, 0.3333, 0.0679], ["N", 0.3333, 0.6667, 0.0679], ["N", 0.3333, 0.1667, 0.0679], ["N", 0.5, 0.5, 0.0679], ["N", 0.6667, 0.8333, 0.0679], ["N", 0.5, 0.0, 0.0679], ["N", 0.6667, 0.3333, 0.0679], ["N", 0.8333, 0.6667, 0.0679], ["N", 0.8333, 0.1667, 0.0679], ["Ga", 0.0, 0.5, 0.109], ["Ga", 0.1667, 0.8333, 0.109], ["Ga", 0.0, 0.0, 0.109], ["Ga", 0.1667, 0.3333, 0.109], ["Ga", 0.3333, 0.6667, 0.109], ["Ga", 0.3333, 0.1667, 0.109], ["Ga", 0.5, 0.5, 0.109], ["Ga", 0.6667, 0.8333, 0.109], ["Ga", 0.5, 0.0, 0.109], ["Ga", 0.6667, 0.3333, 0.109], ["Ga", 0.8333, 0.6667, 0.109], ["Ga", 0.8333, 0.1667, 0.109], ["N", 0.1667, 0.6667, 0.1224], ["N", 0.3333, 1.0, 0.1224], ["N", 0.1667, 0.1667, 0.1224], ["N", 0.3333, 0.5, 0.1224], ["N", 0.5, 0.8333, 0.1224], ["N", 0.5, 0.3333, 0.1224], ["N", 0.6667, 0.6667, 0.1224], ["N", 0.8333, 1.0, 0.1224], ["N", 0.6667, 0.1667, 0.1224], ["N", 0.8333, 0.5, 0.1224], ["N", 0.0, 0.8333, 0.1224], ["N", 1.0, 0.3333, 0.1224], ["Ga", 0.1667, 0.6667, 0.1635], ["Ga", 0.3333, 1.0, 0.1635], ["Ga", 0.1667, 0.1667, 0.1635], ["Ga", 0.3333, 0.5, 0.1635], ["Ga", 0.5, 0.8333, 0.1635], ["Ga", 0.5, 0.3333, 0.1635], ["Ga", 0.6667, 0.6667, 0.1635], ["Ga", 0.8333, 1.0, 0.1635], ["Ga", 0.6667, 0.1667, 0.1635], ["Ga", 0.8333, 0.5, 0.1635], ["Ga", 0.0, 0.8333, 0.1635], ["Ga", 1.0, 0.3333, 0.1635], ["N", 0.0, 0.5, 0.1769], ["N", 0.1667, 0.8333, 0.1769], ["N", 0.0, 0.0, 0.1769], ["N", 0.1667, 0.3333, 0.1769], ["N", 0.3333, 0.6667, 0.1769], ["N", 0.3333, 0.1667, 0.1769], ["N", 0.5, 0.5, 0.1769], ["N", 0.6667, 0.8333, 0.1769], ["N", 0.5, 0.0, 0.1769], ["N", 0.6667, 0.3333, 0.1769], ["N", 0.8333, 0.6667, 0.1769], ["N", 0.8333, 0.1667, 0.1769], ["Ga", 0.0, 0.5, 0.218], ["Ga", 0.1667, 0.8333, 0.218], ["Ga", 0.0, 0.0, 0.218], ["Ga", 0.1667, 0.3333, 0.218], ["Ga", 0.3333, 0.6667, 0.218], ["Ga", 0.3333, 0.1667, 0.218], ["Ga", 0.5, 0.5, 0.218], ["Ga", 0.6667, 0.8333, 0.218], ["Ga", 0.5, 0.0, 0.218], ["Ga", 0.6667, 0.3333, 0.218], ["Ga", 0.8333, 0.6667, 0.218], ["Ga", 0.8333, 0.1667, 0.218], ["N", 0.1667, 0.6667, 0.2314], ["N", 0.3333, 1.0, 0.2314], ["N", 0.1667, 0.1667, 0.2314], ["N", 0.3333, 0.5, 0.2314], ["N", 0.5, 0.8333, 0.2314], ["N", 0.5, 0.3333, 0.2314], ["N", 0.6667, 0.6667, 0.2314], ["N", 0.8333, 1.0, 0.2314], ["N", 0.6667, 0.1667, 0.2314], ["N", 0.8333, 0.5, 0.2314], ["N", 0.0, 0.8333, 0.2314], ["N", 1.0, 0.3333, 0.2314], ["H", 0.3333, 1.0, 0.2528], ["H", 0.1667, 0.1667, 0.2528], ["H", 0.3333, 0.5, 0.2528], ["H", 0.5, 0.8333, 0.2528], ["H", 0.6667, 0.6667, 0.2528], ["H", 0.6667, 0.1667, 0.2528], ["H", 0.8333, 0.5, 0.2528], ["H", 0.0, 0.8333, 0.2528], ["H", 1.0, 0.3333, 0.2528], ["N", 0.3375, 0.1445, 0.631], ["Si", 0.2036, 0.3453, 0.6897], ["N", 0.2582, 0.0641, 0.8471], ["O", 0.0192, 0.3572, 0.8947], ["O", 0.0107, 0.0987, 0.7806], ["O", 0.8662, 0.2481, 0.838], ["O", 0.9649, 0.4947, 0.7879], ["O", 0.2548, 0.4466, 0.6618], ["N", 0.1153, 0.7819, 0.7747], ["O", 0.1583, 0.0706, 0.7313], ["O", 0.0538, 0.209, 0.6841], ["N", 0.8446, 0.6538, 0.9598], ["N", 0.4217, 0.0485, 0.7918], ["La", 0.3317, 0.0102, 0.9341], ["Si", 0.211, 0.1377, 0.8741], ["Si", 0.0029, 0.8058, 0.9519], ["O", 0.7681, 0.9881, 0.8071], ["O", 0.6598, 0.8614, 0.626], ["La", 0.7631, 0.3796, 0.7223], ["O", 0.9499, 0.9019, 0.8181], ["N", 0.3099, 0.6417, 0.9576], ["Si", 0.305, 0.4909, 0.9502], ["O", 0.6413, 0.6353, 0.8258], ["O", 0.0534, 0.0177, 0.8859], ["La", 0.514, 0.1313, 0.6621], ["La", 0.1863, 0.0179, 0.7954], ["La", 0.341, 0.4301, 0.7615], ["Si", 0.509, 0.2256, 0.7901], ["Si", 0.4067, 0.5657, 0.6483], ["N", 0.6604, 0.3514, 0.9572], ["O", 0.3937, 0.0884, 0.7118], ["La", 0.083, 0.8164, 0.8714], ["La", 0.1918, 0.6068, 0.8194], ["O", 0.2644, 0.7043, 0.7074], ["La", 0.8579, 0.6477, 0.8134], ["O", 0.6199, 0.3351, 0.6873], ["O", 0.4008, 0.8133, 0.8301], ["Si", 0.1903, 0.573, 0.729], ["O", 0.282, 0.8184, 0.8982], ["La", 0.6852, 0.5483, 0.6647], ["N", 0.0158, 0.9722, 0.6326], ["La", 0.8414, 0.3933, 0.8696], ["O", 0.6285, 0.1732, 0.8846], ["La", 0.7929, 0.2351, 0.7917], ["O", 0.5752, 0.5792, 0.7658], ["O", 0.4876, 0.9707, 0.6241], ["Si", 0.6647, 0.6735, 0.8592], ["La", 0.3635, 0.905, 0.7479], ["N", 0.1547, 0.8152, 0.9613], ["Si", 0.8799, 0.9502, 0.7922], ["O", 0.8945, 0.4046, 0.6733], ["La", 0.4359, 0.7119, 0.8933], ["Si", 0.858, 0.357, 0.6406], ["O", 0.8394, 0.5953, 0.7597], ["La", 0.1259, 0.6429, 0.6633], ["O", 0.9525, 0.4785, 0.9632], ["O", 0.842, 0.9531, 0.7043], ["O", 0.6523, 0.8119, 0.8662], ["O", 0.0105, 0.7877, 0.9174], ["La", 0.5047, 0.4138, 0.921], ["O", 0.1882, 0.0201, 0.6779], ["O", 0.5993, 0.2861, 0.8202], ["O", 0.9919, 0.4953, 0.6251], ["Si", 0.1868, 0.0128, 0.6423], ["La", 0.1244, 0.6193, 0.929], ["N", 0.9761, 0.9439, 0.9584], ["La", 0.9698, 0.1473, 0.7318], ["O", 0.4758, 0.4979, 0.6278], ["O", 0.1667, 0.3572, 0.9646], ["N", 0.8085, 0.8232, 0.7678], ["O", 0.2459, 0.543, 0.8658], ["O", 0.5387, 0.8666, 0.7535], ["La", 0.5451, 0.7629, 0.7969], ["N", 0.2854, 0.4519, 0.9148], ["O", 0.5383, 0.5315, 0.8735], ["Si", 0.7299, 0.6635, 0.7515], ["O", 0.3074, 0.1706, 0.9592], ["La", 0.7997, 0.8226, 0.916], ["O", 0.8454, 0.4804, 0.916], ["N", 0.1465, 0.8378, 0.6312], ["N", 0.183, 0.2722, 0.8649], ["O", 0.581, 0.673, 0.9212], ["Si", 0.5233, 0.861, 0.6409], ["La", 0.0566, 0.1609, 0.9351], ["Si", 0.8178, 0.4908, 0.9497], ["O", 0.8335, 0.2332, 0.7447], ["N", 0.1857, 0.4233, 0.7192], ["La", 0.9683, 0.8318, 0.7136], ["O", 0.0296, 0.5598, 0.7339], ["La", 0.8895, 0.0742, 0.8586], ["O", 0.2674, 0.6192, 0.7593], ["Si", 0.9675, 0.7876, 0.6399], ["O", 0.8306, 0.0474, 0.9064], ["N", 0.8488, 0.2079, 0.6296], ["Si", 0.0047, 0.6182, 0.7646], ["Si", 0.1793, 0.3998, 0.8849], ["O", 0.6281, 0.2915, 0.7658], ["O", 0.4407, 0.4796, 0.9621], ["N", 0.8173, 0.6767, 0.6248], ["La", 0.5959, 0.7973, 0.71], ["O", 0.8709, 0.1582, 0.9618], ["N", 0.5752, 0.9323, 0.6731], ["La", 0.4671, 0.0454, 0.8454], ["O", 0.3862, 0.2715, 0.789], ["O", 0.8179, 0.7081, 0.8692], ["La", 0.8532, 0.0374, 0.6568], ["O", 0.5159, 0.6263, 0.6741], ["Si", 0.2703, 0.1225, 0.7054], ["La", 0.7179, 0.1695, 0.9312], ["O", 0.3241, 0.1857, 0.9001], ["N", 0.9929, 0.6108, 0.8448], ["O", 0.5197, 0.0195, 0.958], ["N", 0.3773, 0.6913, 0.6328], ["O", 0.313, 0.2862, 0.6981], ["N", 0.3427, 0.5145, 0.805], ["La", 0.402, 0.3947, 0.8339], ["N", 0.7272, 0.6557, 0.7165], ["O", 0.706, 0.3474, 0.6299], ["N", 0.9578, 0.7231, 0.6731]]}, "structure_after_r2scan": {"lattice_angstrom": [[9.567, 5.524, 0.0], [-9.567, 5.524, 0.0], [0.0, 0.0, 47.664]], "sites_fractional": [["Ga", 0.0057, 0.508, 0.5862], ["Ga", 0.1717, 0.8401, 0.5906], ["Ga", 0.0051, 0.9974, 0.5912], ["Ga", 0.1675, 0.3347, 0.5821], ["Ga", 0.3435, 0.6772, 0.5915], ["Ga", 0.3432, 0.1706, 0.5919], ["Ga", 0.5024, 0.5041, 0.5893], ["Ga", 0.6717, 0.8383, 0.5877], ["Ga", 0.5015, 0.0023, 0.5857], ["Ga", 0.6763, 0.3401, 0.5899], ["Ga", 0.8332, 0.6699, 0.5875], ["Ga", 0.8363, 0.1734, 0.5909], ["N", 0.1765, 0.6748, 0.5765], ["N", 0.335, 0.0036, 0.5747], ["N", 0.1717, 0.1684, 0.5766], ["N", 0.3348, 0.5052, 0.5761], ["N", 0.5039, 0.8355, 0.574], ["N", 0.507, 0.3388, 0.577], ["N", 0.6642, 0.669, 0.5745], ["N", 0.8425, 0.0075, 0.5767], ["N", 0.6705, 0.1717, 0.5753], ["N", 0.8368, 0.5036, 0.5742], ["N", 0.0052, 0.8366, 0.5744], ["N", 0.0027, 0.3378, 0.5742], ["Ga", 0.1693, 0.6695, 0.5349], ["Ga", 0.3325, 0.9999, 0.5344], ["Ga", 0.1671, 0.1642, 0.5345], ["Ga", 0.3354, 0.503, 0.5341], ["Ga", 0.5003, 0.8331, 0.5338], ["Ga", 0.5011, 0.3335, 0.5353], ["Ga", 0.6664, 0.6672, 0.5341], ["Ga", 0.8354, 0.0015, 0.5352], ["Ga", 0.6675, 0.1679, 0.5345], ["Ga", 0.8328, 0.5002, 0.5339], ["Ga", 0.0011, 0.8339, 0.5344], ["Ga", 0.9985, 0.3332, 0.5334], ["N", 0.0, 0.5, 0.5207], ["N", 0.1667, 0.8333, 0.5207], ["N", 0.0, 0.0, 0.5207], ["N", 0.1667, 0.3333, 0.5207], ["N", 0.3333, 0.6667, 0.5207], ["N", 0.3333, 0.1667, 0.5207], ["N", 0.5, 0.5, 0.5207], ["N", 0.6667, 0.8333, 0.5207], ["N", 0.5, 0.0, 0.5207], ["N", 0.6667, 0.3333, 0.5207], ["N", 0.8333, 0.6667, 0.5207], ["N", 0.8333, 0.1667, 0.5207], ["Ga", 0.0, 0.5, 0.4797], ["Ga", 0.1667, 0.8333, 0.4797], ["Ga", 0.0, 0.0, 0.4797], ["Ga", 0.1667, 0.3333, 0.4797], ["Ga", 0.3333, 0.6667, 0.4797], ["Ga", 0.3333, 0.1667, 0.4797], ["Ga", 0.5, 0.5, 0.4797], ["Ga", 0.6667, 0.8333, 0.4797], ["Ga", 0.5, 0.0, 0.4797], ["Ga", 0.6667, 0.3333, 0.4797], ["Ga", 0.8333, 0.6667, 0.4797], ["Ga", 0.8333, 0.1667, 0.4797], ["N", 0.1667, 0.6667, 0.4662], ["N", 0.3333, 1.0, 0.4662], ["N", 0.1667, 0.1667, 0.4662], ["N", 0.3333, 0.5, 0.4662], ["N", 0.5, 0.8333, 0.4662], ["N", 0.5, 0.3333, 0.4662], ["N", 0.6667, 0.6667, 0.4662], ["N", 0.8333, 1.0, 0.4662], ["N", 0.6667, 0.1667, 0.4662], ["N", 0.8333, 0.5, 0.4662], ["N", 0.0, 0.8333, 0.4662], ["N", 1.0, 0.3333, 0.4662], ["Ga", 0.1667, 0.6667, 0.4252], ["Ga", 0.3333, 1.0, 0.4252], ["Ga", 0.1667, 0.1667, 0.4252], ["Ga", 0.3333, 0.5, 0.4252], ["Ga", 0.5, 0.8333, 0.4252], ["Ga", 0.5, 0.3333, 0.4252], ["Ga", 0.6667, 0.6667, 0.4252], ["Ga", 0.8333, 1.0, 0.4252], ["Ga", 0.6667, 0.1667, 0.4252], ["Ga", 0.8333, 0.5, 0.4252], ["Ga", 0.0, 0.8333, 0.4252], ["Ga", 1.0, 0.3333, 0.4252], ["N", 0.0, 0.5, 0.4118], ["N", 0.1667, 0.8333, 0.4118], ["N", 0.0, 0.0, 0.4118], ["N", 0.1667, 0.3333, 0.4118], ["N", 0.3333, 0.6667, 0.4118], ["N", 0.3333, 0.1667, 0.4118], ["N", 0.5, 0.5, 0.4118], ["N", 0.6667, 0.8333, 0.4118], ["N", 0.5, 0.0, 0.4118], ["N", 0.6667, 0.3333, 0.4118], ["N", 0.8333, 0.6667, 0.4118], ["N", 0.8333, 0.1667, 0.4118], ["Ga", 0.0, 0.5, 0.3707], ["Ga", 0.1667, 0.8333, 0.3707], ["Ga", 0.0, 0.0, 0.3707], ["Ga", 0.1667, 0.3333, 0.3707], ["Ga", 0.3333, 0.6667, 0.3707], ["Ga", 0.3333, 0.1667, 0.3707], ["Ga", 0.5, 0.5, 0.3707], ["Ga", 0.6667, 0.8333, 0.3707], ["Ga", 0.5, 0.0, 0.3707], ["Ga", 0.6667, 0.3333, 0.3707], ["Ga", 0.8333, 0.6667, 0.3707], ["Ga", 0.8333, 0.1667, 0.3707], ["N", 0.1667, 0.6667, 0.3573], ["N", 0.3333, 1.0, 0.3573], ["N", 0.1667, 0.1667, 0.3573], ["N", 0.3333, 0.5, 0.3573], ["N", 0.5, 0.8333, 0.3573], ["N", 0.5, 0.3333, 0.3573], ["N", 0.6667, 0.6667, 0.3573], ["N", 0.8333, 1.0, 0.3573], ["N", 0.6667, 0.1667, 0.3573], ["N", 0.8333, 0.5, 0.3573], ["N", 0.0, 0.8333, 0.3573], ["N", 1.0, 0.3333, 0.3573], ["H", 0.3333, 1.0, 0.3359], ["H", 0.1667, 0.1667, 0.3359], ["H", 0.3333, 0.5, 0.3359], ["H", 0.5, 0.8333, 0.3359], ["H", 0.6667, 0.6667, 0.3359], ["H", 0.6667, 0.1667, 0.3359], ["H", 0.8333, 0.5, 0.3359], ["H", 0.0, 0.8333, 0.3359], ["H", 1.0, 0.3333, 0.3359], ["Ga", 0.9926, 0.4948, 0.0017], ["Ga", 0.1673, 0.8284, 0.0001], ["Ga", 0.9919, 0.9837, 0.9976], ["Ga", 0.163, 0.3326, 0.0035], ["Ga", 0.3262, 0.6631, 0.9977], ["Ga", 0.3246, 0.1647, 0.9976], ["Ga", 0.49, 0.4934, 0.0012], ["Ga", 0.6626, 0.8298, 0.0061], ["Ga", 0.5046, 0.0031, 0.9964], ["Ga", 0.658, 0.3282, 0.9975], ["Ga", 0.8298, 0.6583, 0.9999], ["Ga", 0.8369, 0.1651, 0.9993], ["N", 0.1627, 0.6607, 0.0139], ["N", 0.3361, 0.0011, 0.0117], ["N", 0.1563, 0.1584, 0.0127], ["N", 0.3306, 0.501, 0.0151], ["N", 0.4954, 0.8322, 0.0119], ["N", 0.4926, 0.3281, 0.0129], ["N", 0.662, 0.6612, 0.0126], ["N", 0.8318, 0.9949, 0.0134], ["N", 0.6682, 0.1656, 0.012], ["N", 0.8247, 0.4923, 0.0144], ["N", 0.9967, 0.8252, 0.0142], ["N", 0.996, 0.3311, 0.0147], ["Ga", 0.1661, 0.6659, 0.0544], ["Ga", 0.3342, 0.0008, 0.0532], ["Ga", 0.1656, 0.1646, 0.0539], ["Ga", 0.3332, 0.501, 0.0551], ["Ga", 0.4971, 0.8336, 0.0542], ["Ga", 0.4991, 0.3316, 0.0538], ["Ga", 0.6667, 0.6645, 0.0549], ["Ga", 0.8355, 0.0014, 0.0547], ["Ga", 0.6668, 0.167, 0.0533], ["Ga", 0.8318, 0.4986, 0.0546], ["Ga", 0.0, 0.8326, 0.0543], ["Ga", 0.9991, 0.3334, 0.055], ["N", 0.0, 0.5, 0.0679], ["N", 0.1667, 0.8333, 0.0679], ["N", 0.0, 0.0, 0.0679], ["N", 0.1667, 0.3333, 0.0679], ["N", 0.3333, 0.6667, 0.0679], ["N", 0.3333, 0.1667, 0.0679], ["N", 0.5, 0.5, 0.0679], ["N", 0.6667, 0.8333, 0.0679], ["N", 0.5, 0.0, 0.0679], ["N", 0.6667, 0.3333, 0.0679], ["N", 0.8333, 0.6667, 0.0679], ["N", 0.8333, 0.1667, 0.0679], ["Ga", 0.0, 0.5, 0.109], ["Ga", 0.1667, 0.8333, 0.109], ["Ga", 0.0, 0.0, 0.109], ["Ga", 0.1667, 0.3333, 0.109], ["Ga", 0.3333, 0.6667, 0.109], ["Ga", 0.3333, 0.1667, 0.109], ["Ga", 0.5, 0.5, 0.109], ["Ga", 0.6667, 0.8333, 0.109], ["Ga", 0.5, 0.0, 0.109], ["Ga", 0.6667, 0.3333, 0.109], ["Ga", 0.8333, 0.6667, 0.109], ["Ga", 0.8333, 0.1667, 0.109], ["N", 0.1667, 0.6667, 0.1224], ["N", 0.3333, 1.0, 0.1224], ["N", 0.1667, 0.1667, 0.1224], ["N", 0.3333, 0.5, 0.1224], ["N", 0.5, 0.8333, 0.1224], ["N", 0.5, 0.3333, 0.1224], ["N", 0.6667, 0.6667, 0.1224], ["N", 0.8333, 1.0, 0.1224], ["N", 0.6667, 0.1667, 0.1224], ["N", 0.8333, 0.5, 0.1224], ["N", 0.0, 0.8333, 0.1224], ["N", 1.0, 0.3333, 0.1224], ["Ga", 0.1667, 0.6667, 0.1635], ["Ga", 0.3333, 1.0, 0.1635], ["Ga", 0.1667, 0.1667, 0.1635], ["Ga", 0.3333, 0.5, 0.1635], ["Ga", 0.5, 0.8333, 0.1635], ["Ga", 0.5, 0.3333, 0.1635], ["Ga", 0.6667, 0.6667, 0.1635], ["Ga", 0.8333, 1.0, 0.1635], ["Ga", 0.6667, 0.1667, 0.1635], ["Ga", 0.8333, 0.5, 0.1635], ["Ga", 0.0, 0.8333, 0.1635], ["Ga", 1.0, 0.3333, 0.1635], ["N", 0.0, 0.5, 0.1769], ["N", 0.1667, 0.8333, 0.1769], ["N", 0.0, 0.0, 0.1769], ["N", 0.1667, 0.3333, 0.1769], ["N", 0.3333, 0.6667, 0.1769], ["N", 0.3333, 0.1667, 0.1769], ["N", 0.5, 0.5, 0.1769], ["N", 0.6667, 0.8333, 0.1769], ["N", 0.5, 0.0, 0.1769], ["N", 0.6667, 0.3333, 0.1769], ["N", 0.8333, 0.6667, 0.1769], ["N", 0.8333, 0.1667, 0.1769], ["Ga", 0.0, 0.5, 0.218], ["Ga", 0.1667, 0.8333, 0.218], ["Ga", 0.0, 0.0, 0.218], ["Ga", 0.1667, 0.3333, 0.218], ["Ga", 0.3333, 0.6667, 0.218], ["Ga", 0.3333, 0.1667, 0.218], ["Ga", 0.5, 0.5, 0.218], ["Ga", 0.6667, 0.8333, 0.218], ["Ga", 0.5, 0.0, 0.218], ["Ga", 0.6667, 0.3333, 0.218], ["Ga", 0.8333, 0.6667, 0.218], ["Ga", 0.8333, 0.1667, 0.218], ["N", 0.1667, 0.6667, 0.2314], ["N", 0.3333, 1.0, 0.2314], ["N", 0.1667, 0.1667, 0.2314], ["N", 0.3333, 0.5, 0.2314], ["N", 0.5, 0.8333, 0.2314], ["N", 0.5, 0.3333, 0.2314], ["N", 0.6667, 0.6667, 0.2314], ["N", 0.8333, 1.0, 0.2314], ["N", 0.6667, 0.1667, 0.2314], ["N", 0.8333, 0.5, 0.2314], ["N", 0.0, 0.8333, 0.2314], ["N", 1.0, 0.3333, 0.2314], ["H", 0.3333, 1.0, 0.2528], ["H", 0.1667, 0.1667, 0.2528], ["H", 0.3333, 0.5, 0.2528], ["H", 0.5, 0.8333, 0.2528], ["H", 0.6667, 0.6667, 0.2528], ["H", 0.6667, 0.1667, 0.2528], ["H", 0.8333, 0.5, 0.2528], ["H", 0.0, 0.8333, 0.2528], ["H", 1.0, 0.3333, 0.2528], ["N", 0.3449, 0.1518, 0.6307], ["Si", 0.2122, 0.359, 0.6893], ["N", 0.27, 0.0629, 0.8483], ["O", 0.0362, 0.3782, 0.8934], ["O", 0.0149, 0.1144, 0.7797], ["O", 0.9336, 0.3033, 0.8336], ["O", 0.9778, 0.5151, 0.7862], ["O", 0.2593, 0.4588, 0.6612], ["N", 0.1205, 0.8049, 0.7727], ["O", 0.1719, 0.091, 0.7311], ["O", 0.063, 0.2222, 0.6833], ["N", 0.8447, 0.6458, 0.9598], ["N", 0.4321, 0.06, 0.7922], ["La", 0.3355, 0.0115, 0.9336], ["Si", 0.2581, 0.1512, 0.8772], ["Si", 0.0026, 0.7981, 0.9513], ["O", 0.7742, 0.0072, 0.8075], ["O", 0.6669, 0.87, 0.6258], ["La", 0.7736, 0.3953, 0.7229], ["O", 0.9614, 0.9243, 0.8181], ["N", 0.3096, 0.6403, 0.9585], ["Si", 0.312, 0.4937, 0.9507], ["O", 0.6519, 0.6523, 0.8253], ["O", 0.1565, 0.0365, 0.9016], ["La", 0.5248, 0.1426, 0.6622], ["La", 0.1976, 0.0361, 0.7968], ["La", 0.348, 0.4299, 0.7614], ["Si", 0.5269, 0.238, 0.7914], ["Si", 0.4131, 0.5763, 0.6482], ["N", 0.6617, 0.3451, 0.9578], ["O", 0.4022, 0.1017, 0.7111], ["La", 0.1002, 0.8267, 0.8722], ["La", 0.1901, 0.5943, 0.8185], ["O", 0.2803, 0.7171, 0.7069], ["La", 0.8757, 0.673, 0.8127], ["O", 0.6298, 0.3474, 0.6876], ["O", 0.4067, 0.8107, 0.8293], ["Si", 0.2042, 0.5877, 0.729], ["O", 0.2907, 0.8162, 0.8987], ["La", 0.6918, 0.5594, 0.6658], ["N", 0.023, 0.9789, 0.6323], ["La", 0.8558, 0.407, 0.8661], ["O", 0.7017, 0.1533, 0.8757], ["La", 0.8135, 0.2536, 0.7909], ["O", 0.5794, 0.5919, 0.7636], ["O", 0.4944, 0.9798, 0.6239], ["Si", 0.6823, 0.6967, 0.8582], ["La", 0.3714, 0.9225, 0.7482], ["N", 0.1573, 0.8138, 0.9608], ["Si", 0.8861, 0.9676, 0.7926], ["O", 0.9017, 0.4115, 0.673], ["La", 0.4445, 0.714, 0.8921], ["Si", 0.8652, 0.3644, 0.6403], ["O", 0.8485, 0.6121, 0.7588], ["La", 0.1318, 0.6471, 0.664], ["O", 0.9553, 0.4742, 0.9627], ["O", 0.8512, 0.9678, 0.7044], ["O", 0.6668, 0.8312, 0.8673], ["O", 0.0016, 0.7681, 0.9172], ["La", 0.5349, 0.4403, 0.9216], ["O", 0.195, 0.031, 0.6776], ["O", 0.6286, 0.2888, 0.8204], ["O", 0.9992, 0.502, 0.6248], ["Si", 0.1943, 0.0206, 0.642], ["La", 0.1297, 0.6159, 0.9285], ["N", 0.9747, 0.9358, 0.9583], ["La", 0.9812, 0.1625, 0.7311], ["O", 0.481, 0.5064, 0.6279], ["O", 0.1742, 0.3578, 0.965], ["N", 0.8092, 0.8331, 0.7697], ["O", 0.2719, 0.5287, 0.8634], ["O", 0.5465, 0.8825, 0.7525], ["La", 0.5507, 0.7694, 0.7944], ["N", 0.2964, 0.4581, 0.9155], ["O", 0.5628, 0.5569, 0.8745], ["Si", 0.7381, 0.6795, 0.7512], ["O", 0.3023, 0.1656, 0.9591], ["La", 0.8083, 0.8293, 0.9153], ["O", 0.8316, 0.4627, 0.9154], ["N", 0.1541, 0.8447, 0.6313], ["N", 0.1833, 0.2539, 0.8706], ["O", 0.5893, 0.6929, 0.9235], ["Si", 0.5313, 0.8716, 0.6407], ["La", 0.0809, 0.1611, 0.9358], ["Si", 0.8183, 0.4829, 0.9496], ["O", 0.8467, 0.2517, 0.7438], ["N", 0.1959, 0.4359, 0.7191], ["La", 0.9806, 0.8439, 0.7138], ["O", 0.044, 0.5808, 0.7326], ["La", 0.8865, 0.1035, 0.8587], ["O", 0.2769, 0.6328, 0.7597], ["Si", 0.976, 0.7948, 0.6403], ["O", 0.8705, 0.0606, 0.9071], ["N", 0.8552, 0.2145, 0.6294], ["Si", 0.0158, 0.6385, 0.7631], ["Si", 0.1914, 0.3979, 0.8858], ["O", 0.639, 0.3042, 0.7659], ["O", 0.4479, 0.4838, 0.9629], ["N", 0.826, 0.6817, 0.6255], ["La", 0.6027, 0.8103, 0.7098], ["O", 0.8708, 0.1576, 0.9618], ["N", 0.5861, 0.9471, 0.6725], ["La", 0.4808, 0.0392, 0.8426], ["O", 0.4084, 0.2891, 0.7923], ["O", 0.8385, 0.735, 0.8672], ["La", 0.8623, 0.0468, 0.6571], ["O", 0.52, 0.6359, 0.6743], ["Si", 0.2794, 0.1369, 0.7046], ["La", 0.7371, 0.1725, 0.9295], ["O", 0.413, 0.237, 0.8935], ["N", 0.0089, 0.626, 0.8439], ["O", 0.5282, 0.0214, 0.9572], ["N", 0.3851, 0.7017, 0.6326], ["O", 0.323, 0.3001, 0.6966], ["N", 0.3467, 0.5133, 0.8041], ["La", 0.4058, 0.4115, 0.8366], ["N", 0.7391, 0.6744, 0.716], ["O", 0.7127, 0.3537, 0.6297], ["N", 0.9682, 0.7329, 0.6737]]}, "definitions": "The barrier for holes is the channel's valence edge less the insulator's, and that for electrons is the insulator's conduction edge less the channel's. By our own rule, the glass's valence edge passes over one filled level for every 20 anions, which in oxides usually puts it 0.2 to 0.7 eV under the highest, and with nitrogen can put it further. Its conduction edge passes over up to as many empty levels that are spread over fewer than ten atoms.", "run_times": ["r²SCAN and HSE06 on the channel's crystal (4 atoms): 11 s on 16 vCPUs (Intel Xeon).", "melt, quench and vibrations of the glass with PET-MAD, 6 runs (99 atoms): 1,996 to 2,167 s each on 4 vCPUs (AMD EPYC).", "r²SCAN relaxation of the glass in the DFT code, 6 runs (99 atoms): 148 to 774 s each on 16 vCPUs (AMD EPYC, Intel Xeon).", "levels of the glass in the DFT code, once with HSE06 and twice with dielectric-dependent PBE0, 6 runs (99 atoms): 191 to 621 s each on 16 vCPUs (AMD EPYC, Intel Xeon).", "melt and quench of the insulator on the channel with PET-MAD, 10 runs (287 atoms): 774 to 1,277 s each on 16 vCPUs (Intel Xeon).", "r²SCAN relaxation of the stack in the DFT code, 10 runs (377 atoms): 603 to 2,594 s each on 16 vCPUs (AMD EPYC, Intel Xeon)."]}